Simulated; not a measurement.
{"material": "amorphous SiO₂/largely crystalline HfO₂ with an oxide layer of 75% Nd and 25% In", "family": "dipole layers between amorphous silica and largely crystalline hafnia", "design": {"dopant": "In", "codopant": "Nd", "share": 75}, "added_cations_1e14_per_cm2": {"In": 1.81, "Nd": 5.44}, "method": "Learned potentials made this structure. NEP89 quenched the two films, and PET-MAD relaxed them, and then, with every mass set to 25 u, melted the middle of the stack at 5000 K, held it at 3200 K for 4.5 ps, cooled it to 1400 K in 9 ps and then to 100 K, and relaxed it. r²SCAN in our DFT code at 500 eV (PAW, Γ point, dipole correction) then relaxed it for up to 12 steps, towards 0.12 eV/Å. Atoms tagged 0 stayed where the potentials put them, and those tagged 2 moved as one body. The undoped stacks' and crystalline oxides' values were calculated beforehand in our DFT code, with the same PAW files. A threshold shift is the vacuum step of a blank, which is the same stack with a layer of HfO₂, less this stack's. The learned potential is poor for open 4f shells, so it melted La in place of Nd, and only the DFT relaxation tells the two apart. There Nd is trivalent, with its 4f electrons held in the core, so their levels are left out of the gap.", "check_against_measurements": "This method missed its check: for six elements, differences between mean shifts were 0.32 V off, where 0.25 was allowed and predicting no change gives 0.44. That supports a large change's direction, and not its size. The other quantities are unchecked. No measured shift was compared for In. No measured shift was compared for Nd.", "limits": "There is no silicon channel, gate metal or fixed charge, and the layer was put at the interface by hand. The potentials have no explicit long-range electrostatics. PET-MAD's energies favour large dipoles more than r²SCAN's do, so it probably exaggerates differences between layers. The slab's free faces can set its gap. The melt's height is fixed by an assumed volume for each oxide, which the added thickness mostly repeats.", "note": "This is one small glass. Its step scatters from glass to glass by 0.6 to 1.2 V, depending on the layer, so only the mean of many is a prediction. A state's shares are as our DFT code divides it among the atoms, and another division would give other shares.", "caution": "Some of these results are doubtful; see the notes after them.", "zero_of_the_shifts": "The blank only adds HfO₂ to HfO₂, which should shift nothing, yet its vacuum step lies 0.26 ± 0.05 V from that of the stack with no layer, for an unknown cause. So the zero of these shifts is unsure by about that much, and those from the blank were mostly more negative than the measured ones.", "threshold_shift_of_all_cells_V": {"mean": -0.506, "standard_error": 0.07, "cells": 128, "mean_from_the_stack_with_no_layer": -0.242}, "r2SCAN": {"vacuum_step_hafnia_less_silica_eV": -0.912, "slab_gap_eV": 4.103, "highest_filled_state_shares": {"Si": 0.0, "O": 0.95, "Hf": 0.04, "Nd": 0.01, "In": 0.0}, "lowest_empty_state_shares": {"Si": 0.02, "O": 0.59, "Hf": 0.09, "Nd": 0.09, "In": 0.2}, "threshold_shift_V": -0.481, "largest_force_left_eV_per_angstrom": 0.064, "dopants": {"In": {"effective_coordination_number": 4.93, "oxygen_bond_angstrom": 2.122, "share_of_its_oxygens_on_Si": 0.4, "share_of_its_oxygens_on_Hf": 0.6}, "Nd": {"effective_coordination_number": 5.96, "oxygen_bond_angstrom": 2.444, "share_of_its_oxygens_on_Si": 0.21, "share_of_its_oxygens_on_Hf": 0.79}}, "Si_O_Si_bridges": 44, "oxygens_on_one_Si": 8, "O_O_bonds": 0}, "structure_from_the_learned_potentials": {"cell_angstrom": [10.5, 10.5, 29.0], "elements": "Si O O O O O O O O O Si Si O Si O O O O O Si O O Si Si Si O O Si O O O O O Si Si Si Si O O O Si O Si O O Si O Si O O O O O O O Si Si O O Si O Si Si O O Si O O O O O Si Hf Hf O Hf Hf O O O Hf O Hf O O O O O O O O O O O Hf Hf O O O O O O O O O O O Hf O O O Hf O Hf Hf O Hf O O Hf O Hf Hf O O Hf O O Hf O O Hf Hf O Hf O O O Hf O Hf O O Hf O O O O O O O Nd O Nd Nd Nd O Nd In O In Nd O O", "tags": "01001000000011111010000110011010001111010101011010101011001001100001111011121212221222222221112211222112122112121211121212221112211121211112122111111111111111111111", "positions_angstrom": [[1.001, 0.464, 6.106], [10.27, 0.816, 10.228], [0.733, 9.462, 5.479], [10.414, 1.648, 5.764], [3.47, 6.13, 11.013], [9.079, 9.995, 8.443], [3.467, 5.588, 7.318], [7.79, 6.24, 5.118], [2.524, 7.428, 5.493], [0.857, 7.606, 7.431], [3.625, 1.691, 6.57], [9.263, 5.832, 5.701], [7.132, 0.429, 14.498], [3.859, 7.333, 12.024], [6.39, 1.464, 12.181], [6.493, 4.02, 11.422], [7.436, 6.563, 11.406], [1.061, 4.887, 7.667], [0.946, 3.534, 17.306], [0.24, 6.236, 8.061], [2.949, 3.075, 7.056], [9.174, 3.035, 7.797], [0.988, 7.881, 5.828], [7.726, 5.026, 11.045], [2.81, 4.625, 11.023], [4.939, 6.402, 5.17], [7.831, 2.153, 5.74], [0.27, 0.641, 11.773], [10.477, 6.304, 9.684], [4.55, 7.909, 7.25], [5.142, 2.001, 9.973], [6.599, 3.22, 7.797], [0.977, 0.293, 7.712], [2.572, 4.368, 7.93], [6.516, 1.77, 13.784], [0.128, 10.319, 9.001], [0.046, 5.74, 11.239], [7.355, 9.009, 10.316], [10.41, 6.859, 5.108], [3.573, 6.863, 13.522], [3.802, 6.824, 6.285], [7.75, 2.332, 10.005], [9.294, 2.764, 6.174], [7.981, 4.846, 9.452], [5.089, 1.95, 5.902], [6.487, 7.725, 10.81], [2.969, 4.093, 9.482], [7.906, 3.385, 8.775], [9.935, 1.755, 12.608], [3.947, 0.714, 7.803], [1.926, 0.558, 11.616], [9.305, 6.053, 7.325], [10.38, 9.781, 12.626], [6.349, 5.993, 7.28], [1.198, 4.615, 11.25], [6.397, 2.447, 10.914], [7.565, 9.588, 8.774], [6.233, 4.165, 5.343], [1.309, 9.375, 9.723], [6.339, 5.727, 5.673], [6.504, 0.295, 8.548], [4.932, 0.642, 9.086], [2.549, 9.823, 10.713], [2.498, 0.951, 5.658], [7.126, 8.416, 7.755], [6.422, 2.822, 6.21], [9.533, 4.225, 5.448], [0.293, 6.833, 12.351], [5.675, 7.134, 9.546], [3.352, 3.806, 12.299], [4.02, 10.14, 10.05], [5.906, 7.376, 7.985], [2.107, 4.002, 19.015], [0.27, 9.251, 16.968], [10.385, 6.963, 19.956], [8.827, 7.074, 23.463], [2.878, 3.823, 14.266], [1.823, 8.328, 21.879], [0.066, 0.746, 17.62], [1.826, 0.353, 22.074], [3.576, 9.74, 22.363], [5.326, 8.328, 21.881], [8.824, 4.283, 19.328], [0.079, 5.924, 23.887], [3.576, 3.117, 23.834], [8.826, 5.601, 22.077], [0.076, 8.364, 23.836], [5.324, 3.078, 21.878], [7.072, 3.116, 23.833], [7.075, 8.366, 23.838], [3.577, 0.677, 23.887], [2.108, 5.452, 15.245], [1.098, 10.321, 15.406], [4.06, 7.144, 19.598], [3.576, 4.489, 22.362], [0.076, 9.739, 22.365], [2.411, 2.018, 19.237], [1.006, 3.034, 14.315], [0.077, 3.116, 23.832], [7.075, 0.677, 23.892], [1.826, 3.079, 21.878], [0.233, 4.066, 20.085], [9.674, 4.969, 15.017], [3.577, 5.926, 23.89], [1.778, 5.896, 18.29], [8.825, 8.328, 21.881], [5.328, 0.353, 22.073], [0.98, 1.819, 16.049], [3.223, 8.286, 15.785], [5.325, 5.603, 22.074], [5.407, 6.115, 17.286], [7.076, 9.739, 22.367], [2.812, 8.591, 11.771], [1.828, 7.073, 23.461], [5.208, 5.481, 19.194], [6.906, 4.521, 20.045], [4.278, 6.599, 15.55], [8.825, 0.352, 22.078], [2.937, 2.334, 15.766], [5.327, 1.824, 23.461], [4.299, 3.836, 18.197], [8.826, 1.824, 23.462], [5.325, 7.074, 23.463], [7.074, 5.927, 23.887], [0.271, 7.414, 16.088], [5.472, 8.69, 19.554], [7.133, 9.663, 20.26], [0.077, 0.676, 23.888], [1.827, 1.826, 23.461], [5.96, 9.187, 17.639], [4.01, 9.982, 20.128], [1.816, 7.421, 19.659], [7.074, 4.49, 22.362], [10.31, 9.715, 20.316], [0.077, 4.49, 22.362], [5.716, 1.422, 17.456], [7.006, 7.154, 19.317], [9.478, 1.901, 15.388], [8.844, 8.212, 19.869], [1.829, 5.604, 22.071], [9.487, 3.379, 13.896], [3.572, 8.367, 23.833], [8.825, 3.078, 21.879], [0.407, 5.438, 16.514], [5.34, 7.992, 11.906], [9.203, 4.765, 11.761], [3.593, 4.591, 20.298], [7.513, 3.034, 13.948], [5.83, 7.792, 15.201], [9.112, 5.382, 17.735], [5.084, 1.882, 14.501], [4.632, 1.735, 19.726], [8.943, 9.438, 15.757], [8.005, 0.696, 17.253], [7.489, 7.343, 16.775], [0.223, 1.394, 19.845], [8.978, 8.945, 18.053], [4.836, 9.909, 15.724], [4.886, 2.98, 16.38], [4.605, 4.584, 15.083], [9.193, 0.094, 14.117], [1.345, 7.985, 13.979], [8.693, 2.429, 18.794], [1.62, 8.799, 18.378]]}, "structure_after_r2SCAN": {"cell_angstrom": [10.5, 10.5, 29.0], "elements": "Si O O O O O O O O O Si Si O Si O O O O O Si O O Si Si Si O O Si O O O O O Si Si Si Si O O O Si O Si O O Si O Si O O O O O O O Si Si O O Si O Si Si O O Si O O O O O Si Hf Hf O Hf Hf O O O Hf O Hf O O O O O O O O O O O Hf Hf O O O O O O O O O O O Hf O O O Hf O Hf Hf O Hf O O Hf O Hf Hf O O Hf O O Hf O O Hf Hf O Hf O O O Hf O Hf O O Hf O O O O O O O Nd O Nd Nd Nd O Nd In O In Nd O O", "tags": "01001000000011111010000110011010001111010101011010101011001001100001111011121212221222222221112211222112122112121211121212221112211121211112122111111111111111111111", "positions_angstrom": [[1.001, 0.464, 6.106], [10.282, 0.906, 10.18], [0.733, 9.462, 5.479], [10.414, 1.648, 5.764], [3.375, 6.304, 10.833], [9.079, 9.995, 8.443], [3.467, 5.588, 7.318], [7.79, 6.24, 5.118], [2.524, 7.428, 5.493], [0.857, 7.606, 7.431], [3.625, 1.691, 6.57], [9.263, 5.832, 5.701], [7.272, 0.769, 14.53], [3.818, 7.425, 11.913], [6.398, 1.594, 12.211], [6.478, 4.094, 11.342], [7.437, 6.604, 11.406], [1.061, 4.887, 7.667], [1.01, 3.983, 17.213], [0.24, 6.236, 8.061], [2.949, 3.075, 7.056], [9.174, 3.035, 7.797], [0.988, 7.881, 5.828], [7.742, 5.076, 11.016], [2.825, 4.752, 10.953], [4.939, 6.402, 5.17], [7.831, 2.153, 5.74], [0.347, 0.802, 11.715], [10.48, 6.373, 9.67], [4.55, 7.909, 7.25], [5.136, 2.009, 9.968], [6.599, 3.22, 7.797], [0.977, 0.293, 7.712], [2.572, 4.368, 7.93], [6.611, 2.058, 13.769], [0.118, 10.348, 9.004], [0.091, 5.848, 11.23], [7.363, 9.029, 10.312], [10.41, 6.859, 5.108], [3.58, 6.856, 13.388], [3.802, 6.824, 6.285], [7.741, 2.342, 10.004], [9.294, 2.764, 6.174], [8.025, 4.854, 9.435], [5.089, 1.95, 5.902], [6.489, 7.754, 10.8], [2.99, 4.11, 9.466], [7.906, 3.385, 8.775], [10.057, 1.949, 12.562], [3.947, 0.714, 7.803], [1.997, 0.728, 11.482], [9.305, 6.053, 7.325], [10.504, 9.951, 12.588], [6.349, 5.993, 7.28], [1.219, 4.695, 11.217], [6.38, 2.504, 10.896], [7.565, 9.588, 8.774], [6.233, 4.165, 5.343], [1.295, 9.413, 9.735], [6.339, 5.727, 5.673], [6.504, 0.295, 8.548], [4.942, 0.65, 9.08], [2.551, 9.911, 10.677], [2.498, 0.951, 5.658], [7.126, 8.416, 7.755], [6.422, 2.822, 6.21], [9.533, 4.225, 5.448], [0.376, 6.924, 12.338], [5.702, 7.123, 9.541], [3.461, 4.052, 12.24], [4.042, 10.13, 10.022], [5.906, 7.376, 7.985], [2.246, 4.522, 18.895], [0.399, 9.708, 16.824], [10.6, 7.519, 19.784], [8.993, 7.691, 23.248], [2.892, 4.383, 14.162], [1.99, 8.945, 21.664], [0.202, 1.192, 17.481], [1.993, 0.97, 21.858], [3.742, 10.357, 22.147], [5.492, 8.945, 21.666], [8.945, 4.713, 19.194], [0.245, 6.541, 23.671], [3.742, 3.734, 23.618], [8.992, 6.218, 21.862], [0.242, 8.981, 23.62], [5.491, 3.694, 21.662], [7.238, 3.733, 23.618], [7.242, 8.983, 23.623], [3.744, 1.294, 23.672], [1.99, 5.925, 15.091], [1.172, 10.761, 15.257], [4.248, 7.721, 19.377], [3.742, 5.106, 22.147], [0.242, 10.356, 22.15], [2.602, 2.552, 19.071], [1.07, 3.449, 14.166], [0.243, 3.733, 23.616], [7.241, 1.294, 23.677], [1.993, 3.696, 21.662], [0.369, 4.593, 19.906], [9.668, 5.286, 14.976], [3.743, 6.543, 23.674], [1.916, 6.382, 18.107], [8.991, 8.945, 21.666], [5.494, 0.97, 21.858], [1.082, 2.27, 15.909], [3.468, 8.69, 15.414], [5.491, 6.22, 21.859], [5.606, 6.649, 17.115], [7.242, 10.356, 22.152], [2.803, 8.722, 11.788], [1.994, 7.69, 23.246], [5.384, 6.029, 19.025], [7.064, 5.062, 19.886], [4.592, 7.047, 15.352], [8.991, 0.969, 21.863], [2.999, 2.9, 15.654], [5.493, 2.441, 23.246], [4.539, 4.343, 18.086], [8.992, 2.441, 23.247], [5.492, 7.691, 23.248], [7.241, 6.544, 23.672], [0.314, 7.839, 15.992], [5.658, 9.268, 19.36], [7.295, 10.268, 20.042], [0.243, 1.294, 23.672], [1.993, 2.443, 23.245], [6.208, 9.683, 17.412], [4.203, 10.564, 19.902], [2.037, 7.939, 19.448], [7.241, 5.107, 22.147], [10.48, 10.287, 20.11], [0.243, 5.106, 22.146], [5.878, 1.896, 17.427], [7.17, 7.714, 19.17], [9.552, 2.286, 15.318], [9.034, 8.7, 19.705], [1.995, 6.221, 21.855], [9.553, 3.734, 13.825], [3.738, 8.984, 23.617], [8.991, 3.695, 21.663], [0.418, 5.857, 16.445], [5.31, 8.062, 11.842], [9.231, 4.88, 11.747], [3.713, 5.243, 20.097], [7.566, 3.347, 13.812], [6.114, 8.196, 14.954], [9.142, 5.926, 17.649], [5.196, 2.127, 14.53], [4.834, 2.292, 19.559], [9.04, 9.788, 15.66], [8.132, 1.107, 17.161], [7.712, 7.875, 16.682], [0.411, 1.925, 19.597], [9.118, 9.475, 17.924], [5.119, 10.306, 15.516], [4.974, 3.385, 16.279], [4.671, 4.996, 14.996], [9.358, 0.431, 14.051], [1.46, 8.15, 13.936], [8.844, 2.874, 18.638], [1.851, 9.274, 18.13]]}, "notes_on_the_results": {"known_limit": "Where our DFT code holds a lanthanide's 4f shell in the core, it uses pslibrary's PAW files with an added f projector. That projector was set by agreement with VASP, so a repeat in VASP isn't wholly independent. "}, "run_times": ["melt and quench of 2 cells with the learned potential PET-MAD, 64 runs (164 atoms): 2,383 to 6,488 s each on 4 vCPUs (AMD EPYC, Intel Xeon).", "r²SCAN relaxation in our DFT code, 128 runs (164 atoms): 178 to 1,226 s each on 16 vCPUs (AMD EPYC, Intel Xeon).", "HSE06 single point in our DFT code, 4 runs (164 atoms): 500 to 1,017 s each on 16 vCPUs (AMD EPYC, Intel Xeon)."]}